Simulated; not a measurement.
{"material": "amorphous Ta₃₅Ti₇Te₅₈ oxide", "nominal_atomic_percent": {"O": 68.5, "Ta": 11.02, "Te": 18.27, "Ti": 2.2}, "how_its_cells_were_made": "The learned potential PET-MAD-S 1.6 cooled 6 melts of about 100 atoms (starting temperature 3600 to 4400 K) at 78 to 96 K/ps, with its pressure corrected to DFT's, to 45% of their starting temperature, and then to 300 K in a few ps. VASP, in r²SCAN+rVV10 without spin, then relaxed each glass's atoms and volume at 0 K. Springs kept the hot anions from pairing. So fast a quench leaves more disorder than a real glass has, and the composition may really crystallise or unmix.", "cell": "Number 5 of 6. One cell's values scatter about the glass's.", "atoms_in_the_cell": {"O": 70, "Ta": 12, "Te": 18, "Ti": 2}, "structure": {"method": "A learned potential's quench, last relaxed in r²SCAN+rVV10 by our DFT code.", "cubic_cell_side_angstrom": 11.567, "positions_angstrom": {"O": [[3.01, 3.38, 9.88], [6.48, 3.23, 2.49], [2.12, 7.9, 3.56], [5.72, 6.68, 0.77], [3.7, 4.04, 7.37], [9.82, 9.96, 3.7], [6.43, 10.85, 4.12], [8.13, 1.39, 4.0], [3.31, 0.92, 2.52], [1.0, 10.66, 3.48], [9.57, 11.06, 8.19], [1.88, 6.19, 1.23], [7.25, 1.02, 7.56], [8.4, 8.72, 7.49], [5.58, 7.99, 7.97], [0.46, 5.93, 10.73], [7.44, 4.83, 0.81], [10.88, 3.81, 5.25], [11.2, 7.47, 4.04], [1.24, 8.32, 10.18], [10.79, 1.2, 11.54], [3.43, 9.16, 8.71], [7.26, 9.0, 1.01], [8.2, 6.28, 5.93], [9.25, 4.04, 3.16], [1.66, 1.28, 10.36], [6.61, 8.52, 5.48], [3.11, 3.37, 3.54], [11.33, 10.67, 10.03], [4.96, 10.53, 0.98], [9.54, 4.84, 10.24], [9.03, 1.61, 9.65], [3.25, 5.98, 9.81], [5.16, 2.32, 9.09], [4.38, 11.39, 10.17], [6.89, 0.15, 10.3], [9.14, 11.04, 0.59], [9.75, 1.32, 6.26], [9.7, 7.56, 10.94], [10.94, 9.4, 1.26], [6.74, 2.44, 11.28], [10.33, 6.65, 8.19], [7.65, 6.32, 8.54], [1.53, 7.12, 6.33], [4.16, 1.69, 0.17], [8.84, 9.66, 10.22], [6.69, 0.77, 1.78], [1.25, 11.35, 1.12], [3.91, 8.15, 5.48], [10.75, 3.62, 0.94], [4.73, 10.65, 6.4], [3.16, 5.42, 5.29], [7.51, 3.73, 8.78], [5.47, 3.63, 5.07], [3.04, 0.67, 8.0], [1.0, 9.81, 7.79], [3.55, 10.59, 4.25], [10.66, 8.59, 6.26], [4.33, 4.08, 1.21], [5.16, 8.69, 2.85], [4.21, 6.09, 2.91], [10.81, 2.02, 3.35], [8.02, 3.62, 5.66], [3.47, 8.11, 0.32], [1.59, 2.77, 1.07], [5.66, 6.02, 6.34], [3.52, 1.62, 5.63], [9.22, 7.66, 2.07], [5.63, 8.86, 10.5], [6.73, 5.74, 3.48]], "Ta": [[7.22, 2.0, 9.29], [5.69, 5.21, 1.89], [3.71, 3.51, 5.34], [5.66, 0.47, 0.11], [9.07, 9.07, 0.51], [9.68, 11.42, 10.3], [3.42, 1.4, 9.68], [5.37, 8.59, 0.82], [2.24, 6.94, 11.03], [9.5, 2.7, 4.92], [6.91, 5.13, 5.22], [5.23, 9.38, 4.59]], "Te": [[10.37, 5.93, 0.03], [6.33, 1.11, 3.62], [2.35, 6.1, 3.09], [9.06, 5.13, 8.36], [11.13, 11.08, 2.12], [1.65, 10.07, 9.48], [5.23, 9.67, 8.84], [0.83, 8.5, 5.21], [8.55, 11.49, 6.71], [9.36, 8.17, 3.87], [3.5, 6.77, 6.64], [4.39, 4.35, 9.1], [7.88, 3.04, 1.2], [11.12, 3.8, 2.85], [3.03, 11.41, 6.16], [2.64, 10.69, 2.39], [10.21, 8.56, 8.14], [0.38, 2.59, 11.1]], "Ti": [[7.1, 7.46, 7.06], [3.26, 2.6, 1.72]]}}, "density": {"method": "The volume that VASP's r²SCAN+rVV10 gave after the learned potential's quench.", "known_error": "It was 4% from the measured density (root mean square) in 45 oxide glasses and dense films.", "g_per_cm3": 6.1}, "thermal_conductivity": {"method": "Calculated by the harmonic theory of Allen and Feldman, in r²SCAN+rVV10 without spin, by our plane-wave PAW DFT code. That relaxed the cell's atoms again at its volume, to 0.003 eV/Å, and found its force constants by perturbation theory, at 500 eV and Γ. They were interpolated to 4×4×4 wavevectors, with the long-ranged forces of the Born charges. A mode's diffusivity sums its couplings to the others by the heat flux, and we gave that sum's delta function a Gaussian's standard deviation of 0.98 meV, which is four spacings of the lower half of the modes. The modes have Bose–Einstein statistics, and the structure is frozen at every temperature. Anharmonicity, the long free paths of sound waves, any electrons' heat and a film's interfaces are left out.", "known_error": "It usually reads low, and it failed its check on films. For about 55 bulk oxide glasses at room temperature, it gave a median 0.8 of the measured value, and 0.65 to 1.1 for eight in ten. About a quarter of those were measured as diffusivities, which we multiplied by our own heat capacities. For 19 oxide and nitride films the median was 0.8 too, but that range was 0.5 to 1.6, and it predicted the changes between one laboratory's films no better than assuming none. In–Zn and In–Ga–Zn oxides read 0.45 to 0.75, and no oxide of Hf or Zr could be checked. Other temperatures are nearly unchecked, and the cold values can be much lower still, as Si₃N₄'s was at 100 K.", "at_300_k_w_per_m_k": 0.545, "along_x_y_and_z_at_300_k_w_per_m_k": [0.514, 0.568, 0.554], "by_temperature_w_per_m_k": {"100 K": 0.304, "150 K": 0.397, "200 K": 0.463, "250 K": 0.51, "300 K": 0.545, "400 K": 0.591, "500 K": 0.617, "600 K": 0.633}}, "dielectric_response": {"method": "Perturbation theory in r²SCAN+rVV10 by our DFT code, on a shifted 2×2×2 mesh, with the ions' part from the harmonic modes at Γ. One soft mode can dominate that part in a cell.", "known_error": "These weren't themselves checked against measurements. In 356 oxide cells both constants were a median 2% above those of a method in VASP, whose static constant erred by about 25% against measured oxides. That one was 1.6 to 1.8 times too high for five of nine films with much La or Zr, and only 0.4 to 0.6 of the four highest measured constants, those of Nb₂O₅, SrTa₂O₆, LaLuO₃ and a bismuth borate.", "electronic_dielectric_constant": 4.41, "static_dielectric_constant": 22.1, "mean_born_charges_e": {"O": -2.37, "Ta": 6.3, "Te": 4.38, "Ti": 5.64}}, "run_times": ["r²SCAN+rVV10 relaxation, perturbation theory with a field and Allen–Feldman sums in our DFT code (102 atoms): 786 s on 16 vCPUs (AMD EPYC)."]}